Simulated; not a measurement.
{"formula": "Ta3Te4Se2", "space_group": "P3m1", "property": "magnetic ground state among collinear orders", "method": {"name": "r²SCAN+rVV10", "program": "dft", "known_error": "On metals with no moment on V to Ni or in an f shell in our tests, it told rightly whether a magnet has a net moment or is an antiferromagnet in 4 of 7, gave moments to 7 of 18 that have no magnetic order, and made weak magnets' moments several times too large. Its competing phases and elements may have used any of our builds. Put on one zero, their energies agreed within 0.13 meV per atom in nine of ten, but about one magnetic run in fifty ended in another state."}, "notes": ["The moments are spins alone, and a site's is that within a sphere whose radius is about 0.4 of its atom's shortest bond.", "A label such as Ta1 counts that element's sites, in the structure's order.", "The values with spin–orbit coupling rest on a further run, with no atom moved and the spins started along c. All the others leave it out.", "The magnetic orders were compared without spin–orbit coupling, which is strong on Ta, and can change which is lowest.", "r²SCAN+rVV10 can give a metal moments that are too large, or that the real one lacks, and can choose the wrong order."], "caution": "Some of these results are doubtful; see the notes after them.", "values": {"magnetic_order": "antiferromagnetic", "kind_of_order_is_decided_in_this_method": false, "net_moment_μB_per_formula_unit": 0.0, "site_moments_μB": {"Ta1": [0.43, -0.43], "Ta2": [0.44, -0.44], "Ta3": [0.43, -0.43]}, "with_spin_orbit": {"sizes_of_spin_moments_μB": {"Ta": {"from": 0.03, "to": 0.33}}}, "without_it_on_the_same_k_points": {"sizes_of_spin_moments_μB": {"Ta": 0.4}}, "list_of_orders": [{"order": "the ground state's order (spins opposed in none of the Ta2–Ta3 pairs at 7.09 Å, all of the Ta1–Ta2 pairs at 7.39 Å and none of the Ta1–Ta3 pairs at 7.41 Å)", "energy_meV_per_magnetic_atom": -0.8}, {"order": "spins opposed in all of the Ta2–Ta3 pairs at 7.09 Å, all of the Ta1–Ta2 pairs at 7.39 Å and all of the Ta1–Ta3 pairs at 7.41 Å", "energy_meV_per_magnetic_atom": -0.3}, {"order": "spins opposed in all of the Ta2–Ta3 pairs at 7.09 Å, all of the Ta1–Ta2 pairs at 7.39 Å and none of the Ta1–Ta3 pairs at 7.41 Å", "energy_meV_per_magnetic_atom": -0.3}, {"order": "parallel spins", "energy_meV_per_magnetic_atom": 0}]}, "structure": {"cell": {"a": 3.599, "c": 21.289}, "sites": [["Ta", "1a", 0, 0, 0], ["Ta", "1a", 0, 0, 0.3472], ["Ta", "1b", "1/3", "2/3", 0.6654], ["Te", "1a", 0, 0, 0.5784], ["Te", "1a", 0, 0, 0.7524], ["Te", "1b", "1/3", "2/3", 0.0871], ["Te", "1b", "1/3", "2/3", 0.9131], ["Se", "1b", "1/3", "2/3", 0.271], ["Se", "1b", "1/3", "2/3", 0.4234]], "relaxed_in": "r²SCAN+rVV10", "starting_structure": "a calculated one from the Alexandria database"}, "ground_state": {"method": "r²SCAN+rVV10", "program": "dft", "energy_above_hull_meV_per_atom": 50}, "notes_on_the_results": {"notes": ["By their coarse meshes of k-points, the list's energies can be several meV off.", "Another structure of this formula, one from our own calculations in space group Cm, lies 50 meV per atom below the crystal.", "The magnetic order is undecided, since the lowest states are too close to rank with confidence. One of them has a net moment of 2.4 μB per formula unit, and the values are for another. Spins are parallel out to 7.20 Å, and opposed in all of the Ta1–Ta2 pairs at 7.39 Å and in none of the Ta1–Ta3 pairs at 7.42 Å. The spins form (001) layers 6.8 to 7.4 Å apart, three up and three down.", "This is the lowest state found from 18 collinear starts. The list's distances and energies, per Ta, are from rougher runs with fewer k-points, on the structure relaxed from parallel spins. With the two compared states relaxed and with the full k-points, this state lies 0.4 meV per Ta below parallel spins. The list leaves out further states, from −0.3 up.", "Spin–orbit coupling takes the ground state's density of states at the Fermi level from 0.41 to 0.70 per eV per atom. So large a change may come from a sharp peak, and is then unreliable."]}}